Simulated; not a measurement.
{"formula": "Cu3(TeO3)2F2", "space_group": "C2/m", "property": "magnetic ground state among collinear orders", "method": {"name": "r²SCAN+rVV10", "program": "dft", "known_error": "On insulators without a U in our tests, it told rightly whether a magnet has a net moment or is an antiferromagnet in 124 of 135, missed measured ordered moments by 0.4 μB on average, and gave an order to 9 of 22 that really have none. Its competing phases and elements may have used any of our builds. Put on one zero, their energies agreed within 0.13 meV per atom in nine of ten, but about one magnetic run in fifty ended in another state."}, "notes": ["The moments are spins alone, and a site's is that within a sphere whose radius is about 0.4 of its atom's shortest bond.", "A label such as Cu1 counts that element's sites, in the structure's order.", "The values with spin–orbit coupling rest on a further run, with no atom moved and the spins started along c. All the others leave it out.", "r²SCAN binds monovalent Cu in oxides too weakly against divalent Cu and the metal, by about 0.1 eV for each Cu atom in our test against measurement. So it makes Cu₂O unstable against CuO and Cu, though the real one is stable.", "Without a U, the gap in r²SCAN+rVV10 of a compound with moments on an open d shell can be several times too narrow."], "caution": "Some of these results are doubtful; see the notes after them.", "values": {"magnetic_order": "antiferromagnetic", "kind_of_order_is_decided_in_this_method": true, "net_moment_μB_per_formula_unit": 0.0, "site_moments_μB": {"Cu1": [0.59, -0.59], "Cu2": [0.67, -0.67], "O1": [0.06, -0.06], "F": [0.05, -0.05]}, "with_spin_orbit": {"sizes_of_spin_moments_μB": {"Cu": 0.64}}, "without_it_on_the_same_k_points": {"sizes_of_spin_moments_μB": {"Cu": 0.64}}, "list_of_orders": [{"order": "the ground state's order (spins opposed in none of the Cu2–Cu2 pairs at 3.14 Å, all of the Cu1–Cu2 pairs at 3.48 Å, none at 3.66 Å, none of the Cu2–Cu2 pairs at 4.37 Å and all at 4.39 Å)", "energy_meV_per_magnetic_atom": -66}, {"order": "spins opposed in none of the Cu2–Cu2 pairs at 3.14 Å, all of the Cu1–Cu2 pairs at 3.48 Å, none at 3.66 Å, all of the Cu2–Cu2 pairs at 4.37 Å and all at 4.39 Å", "energy_meV_per_magnetic_atom": -64}, {"order": "spins opposed in none of the Cu2–Cu2 pairs at 3.14 Å, all of the Cu1–Cu2 pairs at 3.48 Å, all at 3.66 Å, all of the Cu2–Cu2 pairs at 4.37 Å and none at 4.39 Å", "energy_meV_per_magnetic_atom": -64}, {"order": "spins opposed in all of the Cu2–Cu2 pairs at 3.14 Å, half of the Cu1–Cu2 pairs at 3.48 Å, none at 3.66 Å, all of the Cu2–Cu2 pairs at 4.37 Å and half at 4.39 Å", "energy_meV_per_magnetic_atom": -45}, {"order": "parallel spins", "energy_meV_per_magnetic_atom": 0}]}, "structure": {"cell": {"a": 9.394, "b": 6.219, "c": 6.619, "beta": 105.11}, "sites": [["Cu", "2a", 0, 0, 0], ["Cu", "4i", 0.3989, 0, 0.1588], ["Te", "4i", 0.1764, 0, 0.6824], ["O", "4i", 0.3661, 0, 0.8503], ["O", "8j", 0.0889, 0.1957, 0.8403], ["F", "4i", 0.3215, 0, 0.3977]], "relaxed_in": "r²SCAN+rVV10", "starting_structure": "a calculated one from the Open Quantum Materials Database"}, "ground_state": {"method": "r²SCAN+rVV10", "program": "dft", "energy_above_hull_meV_per_atom": 88}, "notes_on_the_results": {"notes": ["By their coarse meshes of k-points, the list's energies can be several meV off.", "Spins are parallel out to 3.18 Å, and opposed in all of the Cu1–Cu2 pairs at 3.49 Å and in none at 3.62 Å. The spins form alternating (010) layers, 3.1 Å apart.", "This is the lowest state found from 14 collinear starts. The list's distances and energies, per Cu, are from rougher runs with fewer k-points, on the structure relaxed from parallel spins. With the two compared states relaxed and with the full k-points, this state lies 69 meV per Cu below parallel spins. The list leaves out further states, from −62 up."]}}